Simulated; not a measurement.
{"formula": "Cs3Sc3NpSe8", "space_group": "R-3m", "property": "electric field gradients and quadrupole couplings", "method": {"name": "r²SCAN+rVV10", "program": "dft", "known_error": "In our tests on 74 crystals, none a known magnet or with a U, 83 quadrupole couplings lay typically 10% from the measured ones, but small ones can be far off, and in four salts with nearly degenerate d orbitals Fe's Mössbauer splittings were mostly 1.6 to 3 times too large."}, "notes": ["The gradients are for atoms at rest. Vzz is the tensor's principal value of largest size. A coupling is the size of eQVzz/h, for the isotope's tabulated quadrupole moment Q (Stone, IAEA, INDC(NDS)-0833, 2021). A site's number counts its element's sites in the structure's order.", "Spin–orbit coupling is left out, which can move the gradients at and beside Np. In our tests it moved some heavy elements' by next to nothing, and Bi's in Bi₂Se₃ by over half.", "The gradients are those of the magnetic state, whose order, uneven filling of the orbitals or slight distortion can give a site a gradient or an asymmetry that the structure's symmetry forbids. Where it makes a site's atoms differ, the largest is given. An NQR line leaves out the hyperfine field of that order, which would split it.", "The remaining notes are on the crystal's structure and ground state.", "A partly filled 5f shell has several states in r²SCAN, and a calculation can end in one that is up to 0.1 eV per atom above the lowest, with another gap and another ranking of the magnetic orders.", "The ground state's moments on neptunium are the spins alone, without the orbital moments that spin–orbit coupling brings. The real moments on neptunium, and their order, may be quite different, or they may vanish.", "r²SCAN puts the filled 5f levels of neptunium too high and the empty ones too low, so the real gap may be much wider than r²SCAN's.", "With spin–orbit coupling a gap in r²SCAN+rVV10 is usually too narrow, so it needn't be nearer the real one than the gap without.", "r²SCAN+rVV10 can choose the wrong magnetic order, or give one to a crystal that really has none."], "caution": "The crystal's structure or ground state is in some doubt; see the notes after the results.", "values": {"sites": {"Cs": {"Vzz_1e21_V_per_m2": -14.7, "asymmetry": 0.61, "isotope": "133Cs", "quadrupole_coupling_size_MHz": 1.22, "highest_NQR_line_MHz": 0.251}, "Sc": {"Vzz_1e21_V_per_m2": -0.29, "asymmetry": 0.48, "isotope": "45Sc", "quadrupole_coupling_size_MHz": 1.52, "highest_NQR_line_MHz": 0.319}, "Np": {"Vzz_1e21_V_per_m2": null}, "Se1": {"Vzz_1e21_V_per_m2": -1.44, "asymmetry": 0.0}, "Se2": {"Vzz_1e21_V_per_m2": -2.11, "asymmetry": 0.4}}}, "structure": {"cell": {"a": 7.997, "c": 25.132}, "sites": [["Cs", "9d", 0.5, 0, 0.5], ["Sc", "9e", 0.5, 0, 0], ["Np", "3a", 0, 0, 0], ["Se", "6c", 0, 0, 0.2747], ["Se", "18h", 0.1613, 0.8387, 0.6063]], "relaxed_in": "r²SCAN+rVV10", "starting_structure": "a calculated one from the Alexandria database"}, "ground_state": {"method": "r²SCAN+rVV10", "program": "dft", "energy_above_hull_meV_per_atom": 2, "magnetic_order": "antiferromagnetic", "kind_of_order_is_decided_in_this_method": false}, "notes_on_the_results": {"notes": ["In 10²¹ V/m², Vzz comes out as +11.8 (asymmetry 0.01) at Np. That isn't given as a value, since the f shell may be partly filled, and this calculation can't be relied on for which of its orbitals are filled.", "The remaining notes are on the crystal's structure and ground state.", "The magnetic order is undecided, since the states that were compared may fill their orbitals differently.", "The ground state's band edges weren't searched for again with spin–orbit coupling, so its gap with that may be too wide."]}, "run_times": {"this_property": ["r²SCAN+rVV10 single point with electric field gradients (30 atoms, 50 k-points, spin-polarised): 2.8 min on 16 vCPUs (AMD EPYC)."]}}